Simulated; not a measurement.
{"formula": "LiNbF6", "space_group": "R-3", "property": "relaxed structure and formation energy", "method": {"name": "r²SCAN", "program": "our DFT code", "known_error": "On oxides and halides in our tests, it missed measured formation enthalpies by 0.07 eV per atom and volumes by 1% on average. Its competing phases and elements may have used any of our builds. Put on one zero, their energies agreed within 0.13 meV per atom in nine of ten, but about one magnetic run in fifty ended in another state."}, "notes": ["A learned potential took the relaxation's first steps, and DFT finished it. No distortion of lower symmetry was looked for, except any that an order of spins or orbitals brings, so the crystal may be unstable against one.", "The hull is built from a list of measured and predicted phases of these elements, in the same method. Most of those were relaxed by a learned potential and then loosely by DFT, which in a few left the potential's cell as it was.", "In our tests the cohesive energies of 22 transition metals missed by 0.4 eV per atom on average, and a compound carries its elements' errors in proportion.", "The formation energy is relative to bcc Li, bcc Nb and F₂ molecules.", "The gap of a halide in r²SCAN is typically 25 to 35% too narrow, by our tests."], "structure": {"cell": {"a": 5.203, "c": 13.611}, "sites": [["Li", "3a", 0, 0, 0], ["Nb", "3b", 0, 0, 0.5], ["F", "18f", 0.0091, 0.4027, 0.2475]], "relaxed_in": "r²SCAN", "before_relaxation": {"source": "a calculated one from the Materials Project", "space_group": "R-3", "cell": {"a": 5.115, "c": 13.671}, "sites": [["Li", "3a", 0, 0, 0], ["Nb", "3b", 0, 0, 0.5], ["F", "18f", 0.0049, 0.3848, 0.2483]]}}, "values": {"formation_energy_eV_per_atom": -3.381, "energy_above_hull_meV_per_atom": 0, "cohesive_energy_eV_per_atom": 5.04, "band_gap_eV": 6.13, "gap_is_direct": false, "least_direct_gap_eV": 6.18, "density_g_per_cm3": 3.34, "volume_Å3_per_atom": 13.3, "magnetic_order": "none", "dimensions_of_bonding": 3, "is_polar": false, "nearest_neighbours_Å": {"Nb–F": 1.9, "Li–F": 2.01}, "neighbours": {"Li": "6 F at 2.01 Å [LiF₆ octahedron]", "Nb": "6 F at 1.90 Å [NbF₆ octahedron]", "F": "1 Nb at 1.90 Å and 1 Li at 2.01 Å"}, "shortest_distances_of_other_pairs_Å": {"Li–Nb": 3.76}, "lowest_mixture_of_other_formulas": [{"formula": "NbF5", "space_group": "C2/m", "share_of_atoms": 0.75, "formation_energy_eV_per_atom": -3.339, "structure_is_from": "the Materials Project"}, {"formula": "LiF", "space_group": "Fm-3m", "share_of_atoms": 0.25, "formation_energy_eV_per_atom": -3.171, "structure_is_from": "the Materials Project"}], "energy_above_that_mixture_meV_per_atom": -84}, "repeats": [{"of": "relaxation and ground state", "report": ["VASP relaxed LiNbF₆ again in r²SCAN, from our DFT code's structure but with its own starting spins, with VASP's own PAW files and energies of the elements. Our DFT code's values are in brackets.", "It has space group R-3, with a = 5.229 Å (5.203 Å), c = 13.613 Å (13.611 Å), and no atom shifted by more than 0.017 Å within the cell.", "Formation energy: −3.395 eV per atom (−3.381).", "Volume: 13.43 Å³ per atom (13.30).", "Gap: 6.12 eV (6.13)."], "run_times": {"this_calculation": ["The learned potential PET-OMat, finite-difference Hessian to precondition DFT's relaxation (8 atoms): 11 s on 4 vCPUs (AMD EPYC)."]}}], "notes_on_the_results": {"notes": ["Through its 6 F, Li shares corners with 6 Nb. Through its 6 F, Nb shares corners with 6 Li.", "Another structure of this formula, one built by analogy with a form of LiVF₆, in space group C2/m, lies 3 meV per atom above the crystal, which counts as a tie, and its volume is about 10% larger.", "The relaxed crystal is itself among the listed phases, one from the Materials Project, and the Materials Project or the COD lists a sample in its space group.", "No moments survive from a start with parallel spins.", "The band gap is indirect, from Γ to the zone-boundary point k = (0.5, 0, 0.5). The least direct gap lies at Γ. Here k is in the reciprocal axes of the conventional cell."]}, "run_times": {"relaxation_and_ground_state": ["Our DFT code, r²SCAN single point, 2 runs (8 atoms): 7 s (98 k-points, spin-polarised) and 7 s (7×7×7 k-mesh) on 4 vCPUs (AMD EPYC).", "Our DFT code, r²SCAN relaxation (8 atoms, 98 k-points, 5 steps): 4 s on 4 vCPUs (AMD EPYC).", "Our DFT code, r²SCAN single point with band energies, 2 runs (8 atoms, 98 k-points): 4 s (bands at 33 k-points) and 5 s (bands at 91 k-points) on 4 vCPUs (AMD EPYC).", "Together these used 1.8 vCPU-minutes."]}}